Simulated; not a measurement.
{"formula": "Ni3Pt4Si", "space_group": "I4/mmm", "property": "Bader charges", "method": {"name": "r²SCAN, with Bader's analysis of the density", "program": "our DFT code", "known_error": "In our tests on over 100 crystals, our DFT code's and VASP's mean charges of an element differed by 0.01 e in the median, and by about 0.3 e at most, in perchlorates, where our DFT code's match a calculation with all the electrons."}, "notes": ["A Bader charge is not an oxidation state: in a salt it's usually smaller, and in an alloy it also counts how the atoms share the space.", "Our own script averages the atoms' charges, and gives any maximum of the density on a bond between two like atoms of a non-metal or metalloid to those atoms.", "Electrons between the atoms, as in an electride, count as an atom's unless the density has a maximum there.", "The values leave out spin–orbit coupling.", "The remaining notes are on the crystal's structure and ground state.", "r²SCAN can give a metal moments that are too large, or that the real one lacks, and can choose the wrong order."], "structure": {"cell": {"a": 3.866, "c": 14.087}, "sites": [["Ni", "2a", 0, 0, 0], ["Ni", "4e", 0, 0, 0.2487], ["Pt", "8g", 0, 0.5, 0.1215], ["Si", "2b", 0, 0, 0.5]], "relaxed_in": "r²SCAN", "starting_structure": "a calculated one from the Alexandria database"}, "values": {"mean_charges_e": {"Ni": 0.39, "Pt": -0.57, "Si": 1.14}, "mean_basin_volumes_Å3": {"Ni": 9.9, "Pt": 16.6, "Si": 9.2}}, "ground_state": {"method": "r²SCAN", "program": "our DFT code", "energy_above_hull_meV_per_atom": 74, "magnetic_order": "ferromagnetic"}, "run_times": {"this_property": ["Our DFT code, r²SCAN single point with Bader charges (8 atoms, 972 k-points, spin-polarised): 2.9 min on 4 vCPUs (AMD EPYC)."]}}